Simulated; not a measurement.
{"formula": "FePt5", "space_group": "P-62m", "property": "Bader charges", "method": {"name": "r²SCAN, with Bader's analysis of the density", "program": "our DFT code", "known_error": "In our tests on over 100 crystals, our DFT code's and VASP's mean charges of an element differed by 0.01 e in the median, and by about 0.3 e at most, in perchlorates, where our DFT code's match a calculation with all the electrons."}, "notes": ["Sites are numbered by element in the order of the structure's list, and are given only where an element's atoms differ by 0.05 e or more.", "A Bader charge is not an oxidation state: in a salt it's usually smaller, and in an alloy it also counts how the atoms share the space.", "Our own script averages the atoms' charges, and gives any maximum of the density on a bond between two like atoms of a non-metal or metalloid to those atoms.", "Electrons between the atoms, as in an electride, count as an atom's unless the density has a maximum there.", "The values leave out spin–orbit coupling.", "The remaining notes are on the crystal's structure and ground state.", "r²SCAN puts the magnetic metals Cr, Fe and Co too low in energy beside many of their compounds, so one that has been made can seem unstable, most of all where that element is among its competing phases.", "r²SCAN can give a metal moments that are too large, or that the real one lacks, and can choose the wrong order."], "values": {"mean_charges_e": {"Fe": 1.03, "Pt": -0.21}, "charges_of_unlike_sites_e": {"Pt1": -0.25, "Pt2": -0.17}, "mean_basin_volumes_Å3": {"Fe": 9.8, "Pt": 16.0}}, "structure": {"cell": {"a": 4.789, "c": 4.523}, "sites": [["Fe", "1a", 0, 0, 0], ["Pt", "2c", "1/3", "2/3", 0], ["Pt", "3g", 0.3325, 0, 0.5]], "relaxed_in": "r²SCAN", "starting_structure": "a calculated one from the Alexandria database"}, "ground_state": {"method": "r²SCAN", "program": "our DFT code", "energy_above_hull_meV_per_atom": 82, "magnetic_order": "ferromagnetic"}, "notes_on_the_results": {"notes": ["The remaining notes are on the crystal's structure and ground state.", "The crystal lies 82 meV per atom above another structure of this formula, one from OQMD in space group Cmmm."]}, "run_times": {"this_property": ["Our DFT code, r²SCAN single point with Bader charges (6 atoms, 11×11×11 k-mesh, spin-polarised): 85 s on 4 vCPUs (AMD EPYC)."]}}